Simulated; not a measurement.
{"step": "RuF* → Ru* + F*", "covered_by": "B*, 24 in the cell, or 23.6 a nm²", "face": "Ru(0001)", "about": "Part of a network of reactions for the thermal atomic layer deposition of Ru on itself. The slab was cut from the crystal at rev-vdW-DF2's lattice (a = 2.711, c = 4.276 Å), and is 6.4 Å thick, with its lowest 50% of atoms held. In rev-vdW-DF2's tests of this slab with Cl, CO and an adatom, a finer k-mesh than the energies' moved an energy of adsorption by up to 0.01 eV (0.5%), a wider cell (where the site was the same) by 0.01 eV (0.6%), and more held layers by 0.07 eV (3.3%), where the percentages are of those energies' mean size.", "method": "Plane-wave PAW DFT in our DFT code. rev-vdW-DF2 made the structures and vibrations, from starts that learned potentials proposed, and r²SCAN+rVV10, optB88-vdW and RPBE are single points on those structures. optB88-vdW is close kin to rev-vdW-DF2, so their agreement shows little. RPBE has no dispersion, so it binds large fragments too weakly, to the slab and to each other. A star marks what is adsorbed. Energies are electronic, with no zero-point energy unless they say so. PET-MAD ran with D3 dispersion. The slab is Ru64, with its lowest 32 atoms held, in a cell of 1.02 nm² by 22.5 Å, with a dipole correction. Its k-mesh is 2×2 shifted for structures and 3×3 shifted for energies, which are extrapolated from a Gaussian smearing of 0.2 eV. Each energy had a search for lower electronic states. rev-vdW-DF2's also tested for a magnet, and the other methods have spin only where it found one. In a bond or a structure the slab's atoms are marked (s) and the layer's (l), and z is from the slab's highest atom under the layer alone. Atoms count as bonded within 1.22 times the sum of their covalent radii plus 0.1 Å, and hollows of different stacking aren't told apart. Wavenumbers are with the slab held still, so by the reduced mass the stretch of a bond to one of its atoms is too low, by up to about half where that atom is much the lighter. The layer is held still too, so the stretch of a heavy atom's bond to one of its light atoms can be several times too low. The layer serves as the surface. Its atoms stay near their places in the lowest arrangement found in which all touch the slab, and none of the slab's moves by over about 1.8 Å. Each energy is taken against that layer alone. Whatever the equation names is added to the whole layer. Whether such a layer would form, or last at a process's temperature, isn't tested here. Each reactant and product is at its lowest found, in a cell of its own with the whole layer.", "the_layer_alone_in_rev-vdW-DF2": {"copies_by_their_bonds": {"B to 3 Ru": 14, "B to 2 Ru": 7, "B to 1 Ru": 3}, "contacts_of_bonding_length_between_copies": {"B–B": 40}}, "search": "The learned potential PET-MAD began 18 scans and 40 guesses with the bonds half made, and refined the lowest. DFT tried 1 of its lowest paths, and a lower one may exist. Moves between sites are taken to be faster than the step.", "known_errors": ["Against 15 barriers of small molecules on Ru, Rh, Ir and NiAl, derived from measurements (three are those of functionals that match molecular beams, one of them RPBE), the mean absolute error was 0.41 eV (46% of the mean size) in rev-vdW-DF2, 0.50 (55%) in r²SCAN+rVV10, 0.35 (39%) in optB88-vdW and 0.16 (18%) in RPBE. On average rev-vdW-DF2 put the 7 from the gas 0.56 eV (77%) too low, the 5 splittings on the surface 0.29 eV (31%) too low and the 3 recombinations 0.28 eV (22%) too high. In rev-vdW-DF2, 29 differences between them of over 0.2 eV (0.87 on average) were 58% off, and 86% had the right sign. So rev-vdW-DF2 missed our pass mark (0.2 eV and 25%, with differences under 50% off and 85% right in sign). RPBE met it. Trends between faces are barely tested. No measured case had a halogen, a precursor or a large ligand, or was on Mo or a silicide.", "In all 26 whole reactions that were checked against tabulated enthalpies (of metal halides, carbonyls and RuO₄), all four methods put the way from the gaseous precursor to the film too far uphill, by a mean 1.6 to 1.9 eV a molecule (47% to 57% of the mean size). Their spread doesn't show this error, and how it's shared among the steps is unknown.", "That check is of clean faces. Among spectators only two values were checked, water's binding among O on Ru and CO's barrier to burning among O on Rh (with 0.44 of a layer, against the measured 0.5), and the mean absolute error was 0.18 eV (20% of the mean size) in rev-vdW-DF2, 0.33 (37%) in r²SCAN+rVV10, 0.18 (21%) in optB88-vdW and 0.27 (30%) in RPBE. These are too few for a pass.", "A lower arrangement may exist. A fragment that is no step's reactant has seldom had such a start.", "Of 161 random states and tops on covered faces, a search twice as long from another seed found one lower by over 0.1 eV for 29 (18%), by 1.12 eV at most, and only a higher one for 25. It found one for 1 of the 2 that had none.", "In 14 random cases with no spin in the narrower cells, VASP's r²SCAN+rVV10 gave the saddles' heights over their two ends within 0.008 eV of this program's on average (1.0% of their mean size), and 0.04 eV at worst."], "outcome": "On the lowest proposed path DFT couldn't converge this step's saddle, so the barrier is only an estimate, which may be too high or too low. The top is no stationary point: DFT relaxed it with its reacting coordinates held where PET-MAD's path was highest, and with springs on any other bond within the adsorbate that was about to part. ", "top_above_the_reactants_eV": {"clean": {"r²SCAN+rVV10": 1.07, "optB88-vdW": 1.09, "RPBE": 1.28}}, "top_above_the_products_eV": {"clean": {"r²SCAN+rVV10": 0.42, "optB88-vdW": 0.4, "RPBE": 0.37}}, "reaction_energy_eV": {"covered": {"rev-vdW-DF2": -0.56, "r²SCAN+rVV10": -0.58, "optB88-vdW": -0.6, "RPBE": -0.72, "range": "0.16 eV, 26% of their mean size (0.04 eV without RPBE)", "signs": "agree"}, "clean": {"rev-vdW-DF2": 0.7, "r²SCAN+rVV10": 0.65, "optB88-vdW": 0.68, "RPBE": 0.92}}, "in_rev-vdW-DF2": {"apart": {"RuF*": "Ru to 6 B and 3 Ru; F to 1 B", "Ru*": "Ru to 6 B and 3 Ru", "F*": "F to 1 B"}, "at_the_top": {"bonds_to_the_slab_Å": {"Ru1–B(l)": [2.09, 2.12, 2.2, 2.28, 2.32, 2.33], "Ru1–Ru(s)": [2.55, 2.71, 2.82], "F2–B(l)": [1.39]}, "bader_charge_e": -0.61, "bader_charges_e": {"Ru1": 0.22, "F2": -0.83}, "work_function_eV": {"the_layer_alone": 5.31, "with_it": 5.22}, "wavenumbers_cm-1": "107 155 203 223 231 633", "structure_Å": "Ru1 0.00 0.00 1.87; F2 -2.39 -0.59 2.84; Ru(s) -0.47 -1.72 -0.31; Ru(s) -1.83 0.55 -0.05; Ru(s) 0.92 0.47 -0.46; B(l) 2.00 1.17 1.60; B(l) -1.12 1.95 1.53; B(l) 0.55 1.95 1.22; B(l) 1.98 -0.63 1.64; B(l) -2.02 -1.12 1.61; B(l) 0.77 -2.02 1.49"}}, "notes_on_the_results": {"doubts": ["F* moves an atom of the slab or the layer by 1.22 Å, so it doesn't simply lie on the face as that was cut."]}, "run_times": ["a search for a fragment's layers with the learned potential PET-MAD (88 atoms): 1,464 s on 16 vCPUs (AMD EPYC).", "anneals by molecular dynamics, and relaxations with a learned potential, and not DFT (88 atoms): 87 s on one shared H100.", "relaxations with a learned potential, and not DFT (88 atoms): 2 s on one shared H100.", "rev-vdW-DF2 relaxation of a slab in our DFT code, 5 runs (88 atoms): 61 to 93 s each on 16 vCPUs (AMD EPYC).", "rev-vdW-DF2 single point on a slab in our DFT code, with a search for lower electronic states, 3 runs (88 to 90 atoms): 29 to 423 s each on 16 vCPUs (AMD EPYC, Intel Xeon).", "a search for a fragment's poses with the learned potential PET-MAD (90 atoms): 179 s on 16 vCPUs (Intel Xeon).", "a search for a step's saddles with the learned potential PET-MAD (90 atoms): 1,707 s on 16 vCPUs (AMD EPYC).", "rev-vdW-DF2 search for a saddle and its ends in our DFT code, with the learned potential PET-MAD choosing the steps (90 atoms): 4,795 s on 16 vCPUs (Intel Xeon).", "r²SCAN+rVV10 single point on a slab in our DFT code, with a search for lower electronic states, 2 runs (88 to 90 atoms): 116 to 304 s each on 16 vCPUs (AMD EPYC, Intel Xeon).", "optB88-vdW single point on a slab in our DFT code, with a search for lower electronic states, 2 runs (88 to 90 atoms): 57 to 118 s each on 16 vCPUs (AMD EPYC, Intel Xeon).", "RPBE single point on a slab in our DFT code, with a search for lower electronic states, 2 runs (88 to 90 atoms): 31 to 54 s each on 16 vCPUs (AMD EPYC).", "rev-vdW-DF2 force constants of an adsorbate by finite differences in our DFT code (90 atoms): 206 s on 16 vCPUs (AMD EPYC)."]}